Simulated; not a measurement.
{"formula": "YSc5N6", "space_group": "C2/m", "property": "point defect", "of": {"defect": "interstitial N"}, "method": {"name": "r²SCAN supercell at one k-point, searched from several starting structures in PBEsol, relaxed in VASP, given its energies by single points in our DFT code, corrected for its size, and set against HSE06's band edges", "program": "VASP 6.6.1 for the supercells' structures, with our DFT code for their energies, our DFT code for the band edges and the permittivity, and pydefect 0.10.1 for the correction", "known_error": "This sort of defect wasn't checked systematically, but donors' levels deeper than 0.1 eV were 0.4 eV from measured ones on average, and anion vacancies' 0.6 eV; formation energies were 0.5 eV off for Schottky and Frenkel pairs, nearly all in halides, and a like calculation of neutral oxygen vacancies was 0.8 eV off. All those tests but the oxygen vacancies' had VASP's energies for the supercells, and not our DFT code's. The cells weren't relaxed again in our DFT code, which would usually change the energies only slightly. A capture's relaxation and emission peak are more sensitive to that."}, "notes": ["Charges from +3 to −3 were calculated, in a supercell of 72 atoms whose images lie 9.7 Å apart. There, at one mean-value k-point, away from Γ, VASP relaxed 24 defect structures with PBEsol, and then, with r²SCAN, the best at each charge that the defect held. A relaxation stops, often at its first step in the second functional, once it is predicted to gain under 4 meV more in the first or 8 meV in the second, and that gain is counted. One that runs out of steps may have up to 50 meV left. The size correction (after Kumagai and Oba) uses a static permittivity of 61 to 68 by axis.", "N₂ is taken as no richer than at 1000 K and 1 bar, and all else is at 0 K."], "caution": "The crystal's structure or ground state is in some doubt; see the notes after the results.", "values": {"host_band_gap_eV": 0.95, "stable_charges": [3, 2, 1, -1], "further_charges_may_be_stable": true, "transition_levels": [{"charges": "+3/+2", "above_valence_band_eV": 0.04, "below_conduction_band_eV": 0.91}, {"charges": "+2/+1", "above_valence_band_eV": 0.13, "below_conduction_band_eV": 0.82}, {"charges": "+1/-1", "above_valence_band_eV": 0.45, "below_conduction_band_eV": 0.5}], "formation_energy_with_fermi_level_at_valence_band_top_eV": {"+3": 3.33, "+2": 3.37, "+1": 3.5, "0": 4.04, "-1": 4.4}, "formation_energy_with_fermi_level_in_mid_gap_eV": 3.93, "growth_for_these_energies": {"favours_the_defect": "most", "chemical_potentials_from_elements_at_0_K_eV": {"N": -1.03}, "in_equilibrium_with": ["the phases into which the crystal would decompose, in its place", "N₂ gas at 1000 K and 1 bar"]}, "opposite_growth": {"chemical_potentials_from_elements_at_0_K_eV": {"N": -3.92}, "in_equilibrium_with": ["the phases into which the crystal would decompose, in its place", "elemental Y", "solid YN from the Materials Project"], "adds_to_formation_energy_eV": 2.89}, "unpaired_electrons": {"+3": 0, "+2": 1, "+1": 2, "-1": 0}, "capture_of_a_carrier": {"charge_before": 0, "captures": "hole", "zero_phonon_line_eV": 0.54, "relaxation_energy_eV": 0.41, "mean_phonon_energy_meV": null, "huang_rhys_factor": null, "classical_barrier_to_nonradiative_capture_eV": null, "emission_peak_if_radiative_eV": null, "emission_width_at_300_K_eV": null}}, "structure": {"cell": {"a": 5.6, "b": 9.701, "c": 5.595, "beta": 109.46}, "sites": [["Y", "2a", 0, 0, 0], ["Sc", "2d", 0, 0.5, 0.5], ["Sc", "4g", 0, 0.3337, 0], ["Sc", "4h", 0, 0.1689, 0.5], ["N", "4i", 0.2582, 0, 0.7446], ["N", "8j", 0.2434, 0.3284, 0.7453]], "relaxed_in": "r²SCAN", "starting_structure": "a calculated one from the Alexandria database"}, "ground_state": {"method": "r²SCAN", "program": "our DFT code", "energy_above_hull_meV_per_atom": 39, "magnetic_order": "none"}, "notes_on_the_results": {"notes": ["Aligned by the mean electrostatic potential, HSE06's valence-band top lies 0.40 eV below r²SCAN's, and its conduction-band bottom 0.18 eV above r²SCAN's, whose gap is 0.37 eV with the supercell's settings. Unless it is said below, a deep level stays put while those edges move, so its depth changes by that edge's shift.", "The formation energies and levels are from single points in our DFT code with r²SCAN, at the same k-point, on the structures that VASP relaxed: the perfect cell's and the defect's at charges of +3, +2, +1, 0 and −1. The elements' energies are our DFT code's too, as the chemical potentials are. The structures, the spins, the orbitals that decide which states count and the relaxation that follows a capture are VASP's. So are r²SCAN's own gap and band edges above. Any other structure's energy is VASP's, plus the two codes' difference at the nearest of those charges.", "The level (+1/−1) takes more than one electron at once, but there the charge 0 lies 0.09 eV higher, so near that a negative U isn't shown.", "At a charge of −1, it has 1 N at 1.30 Å. At a charge of +1, with two unpaired electrons and 60% of the atoms' spin on two N, it has 1 N at 1.25 Å. At a charge of +2, with one unpaired electron and 56% of the atoms' spin on two N, it has 1 N at 1.20 Å. At a charge of +3, it has 1 N at 1.17 Å.", "These energies put the crystal 39 meV per atom above its competing phases of other formulas, so it is taken as level with them, which narrows the chemical potentials' range or fixes them. From its element at 0 K, whatever else that would form, it costs 1.03 eV less.", "At a charge of 0 the defect can capture a hole from the valence-band top, which frees 0.54 eV. The atoms then move, and give 0.41 eV to phonons, so the emission peaks at 0.12 eV. Of that relaxation, 0.14 eV is the correction for the cell's size, mostly for the ions' polarisation beyond it. The motion and its forces are only those within the cell. By the forces that set off that motion, the phonons' mean energy is 74 meV, and so the Huang–Rhys factor is 5.6. That makes the band 0.41 eV wide at half its height in the cold, and 0.44 eV at 300 K. The two states' parabolas cross 0.01 eV up, which is the classical barrier to capture without light. Any error in HSE06's gap passes into these energies. This capture is at the level (+1/0), 0.54 eV above the valence-band top and 0.42 eV below the conduction-band bottom. That isn't among the levels above, since the state at a charge of 0 misses being stable by 0.09 eV where it comes nearest. In that state, with one unpaired electron and 59% of the atoms' spin on three N, it has 1 N at 1.27 Å. The atoms' path between the two charges isn't known, so the phonons' energy, the Huang–Rhys factor and the barrier can't be trusted. By these energies so much of what the capture frees goes to phonons that it would hardly give light, so its peak and width are only for information. In our tests in GaN, this method's emission peaks were 0.15 to 0.9 eV too low.", "That near the valence-band top, and at so high a charge, (+3/+2) and (+2/+1) may not lie in the gap at all, given the error of the correction for the cell's size. The search stops at a charge of +3, though the defect has more electrons to lose. So a level may be missing, and the formation energy too high where the Fermi level is low.", "The level (+3/+2) lies inside r²SCAN's own valence band, and would leave the gap if it moved with that edge to HSE06's. The level (+2/+1) lies inside r²SCAN's own valence band, and would leave the gap if it moved with that edge to HSE06's. The charge +2 is stable by only 0.04 eV, which is within this method's error, so it may not be stable at all. Each charge's spin was chosen at a k-point that splits degenerate levels, and in PBEsol unless another came close there, so a higher one may be the true one. Only its likeliest places were calculated, so a lower one may have been missed. Only the nearest neighbours are listed, so longer bonds may be left out.", "The remaining notes are on the crystal's structure and ground state.", "In r²SCAN, a gap as narrow as this crystal's is often half the real one, or less."]}, "run_times": {"this_property": ["Our DFT code, r²SCAN single point (12 atoms, 4×4×4 k-mesh): 7 s on 4 vCPUs (Intel Xeon 6975P-C).", "Our DFT code, HSE06 single point with band energies (12 atoms, 5×5×5 k-mesh, bands at 2 k-points): 1.9 min on 16 vCPUs (Intel Xeon).", "Our DFT code, r²SCAN single point with band energies (12 atoms, 135 k-points, bands at 4 k-points): 12 s on 4 vCPUs (Intel Xeon 6975P-C).", "Our DFT code, r²SCAN DFPT Γ-point phonons, permittivity and Born charges with their ground state (12 atoms, 180 k-points, 8×8×8 k-mesh for the density and further k-points of its own for the field's response): 1.9 min on 16 vCPUs (AMD EPYC).", "pydefect, finite-size charge corrections, 30 runs: 1 to 3 s each on 4 vCPUs (AMD EPYC), summing to 45 s.", "Our DFT code, r²SCAN single point, 6 runs (1 k-point): from 19 s to 52 s (both of those: 73 atoms, charged cell) on 4 vCPUs (Intel Xeon), summing to 3.8 min.", "Its runs, timed or not, include those on the perfect crystal, and any on an element, but not those behind its hull of competing phases."]}}